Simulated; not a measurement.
{"formula": "Y2SbH3", "space_group": "C2/m", "property": "relaxed structure and formation energy", "method": {"name": "r²SCAN", "program": "dft", "known_error": "On compounds other than oxides and halides in our tests, it missed measured formation enthalpies by 0.06 eV per atom and volumes by 1.6% on average. Its competing phases and elements may have used any of our builds. Put on one zero, their energies agreed within 0.13 meV per atom in nine of ten, but about one magnetic run in fifty ended in another state."}, "notes": ["A learned potential took the relaxation's first steps, and DFT finished it. No distortion of lower symmetry was looked for, except any that an order of spins or orbitals brings, so the crystal may be unstable against one.", "The values with spin–orbit coupling rest on a further run, with no atom moved. All the others leave it out.", "The hull is built from a list of measured and predicted phases of these elements, in the same method. Most of those were relaxed by a learned potential and then loosely by DFT, which in a few left the potential's cell as it was.", "In our tests the cohesive energies of 22 transition metals missed by 0.4 eV per atom on average, and a compound carries its elements' errors in proportion.", "The formation energy leaves out zero-point energy, which matters with so much hydrogen.", "A label such as Y1 counts that element's sites, in the structure's order.", "The formation energy is relative to hcp Y (ferromagnetic in r²SCAN, unlike the real metal; the moments lower that metal by about 40 meV per Y atom), rhombohedral Sb and H₂ molecules.", "Our list of phases has no other structure of this formula, so none was compared."], "caution": "Some of these results are doubtful; see the notes after them.", "values": {"formation_energy_eV_per_atom": -0.914, "energy_above_hull_meV_per_atom": 28, "cohesive_energy_eV_per_atom": 3.88, "band_gap_eV": 0.4, "gap_is_direct": false, "least_direct_gap_eV": 0.63, "density_g_per_cm3": 5.38, "volume_Å3_per_atom": 15.57, "magnetic_order": "none", "formation_energy_with_spin_orbit_eV_per_atom": -0.915, "band_gap_with_spin_orbit_eV": 0.38, "least_direct_gap_with_spin_orbit_eV": 0.6, "dimensions_of_bonding": 3, "is_polar": false, "nearest_neighbours_Å": {"Y–H": 2.13, "H–H": 2.15, "Y–Sb": 3.1}, "neighbours": {"Y1": "5 H at 2.16 to 2.31 Å, 4 Sb (2 at 3.18 and 2 at 3.27 Å) and 3 Y (2 at 3.56 and 1 at 3.58 Å)", "Y2": "6 H (1 at 2.13, 1 at 2.28 and 4 at 2.43 Å), 3 Sb (2 at 3.10 and 1 at 3.15 Å) and 2 Y at 3.56 Å", "Sb": "7 Y at 3.10 to 3.27 Å", "H1": "1 H at 2.15 Å and 4 Y (1 at 2.26, 1 at 2.31 and 2 at 2.43 Å)", "H2": "1 H at 2.15 Å and 4 Y (1 at 2.23, 1 at 2.28 and 2 at 2.43 Å)", "H3": "3 Y (1 at 2.13 and 2 at 2.16 Å)"}, "shortest_distances_of_other_pairs_Å": {"Sb–Sb": 3.69}, "lowest_mixture_of_other_formulas": [{"formula": "YH3", "space_group": "P6_3cm", "share_of_atoms": 0.667, "formation_energy_eV_per_atom": -0.714, "structure_is_from": "the Materials Project"}, {"formula": "YSb", "space_group": "Fm-3m", "share_of_atoms": 0.333, "formation_energy_eV_per_atom": -1.399, "structure_is_from": "the Materials Project"}], "energy_above_that_mixture_meV_per_atom": 28}, "structure": {"cell": {"a": 14.762, "b": 3.894, "c": 7.162, "beta": 114.79}, "sites": [["Y", "4i", 0.0301, 0, 0.2696], ["Y", "4i", 0.2989, 0, 0.3163], ["Sb", "4i", 0.3675, 0, 0.9554], ["H", "4i", 0.0939, 0, 0.6237], ["H", "4i", 0.1928, 0, 0.4732], ["H", "4i", 0.4351, 0, 0.5876]], "relaxed_in": "r²SCAN", "before_relaxation": {"source": "a calculated one from the Alexandria database", "space_group": "C2/m", "cell": {"a": 14.703, "b": 3.894, "c": 7.153, "beta": 114.66}, "sites": [["Y", "4i", 0.0296, 0, 0.2692], ["Y", "4i", 0.2997, 0, 0.318], ["Sb", "4i", 0.3674, 0, 0.9542], ["H", "4i", 0.0949, 0, 0.6245], ["H", "4i", 0.1929, 0, 0.4745], ["H", "4i", 0.4366, 0, 0.5886]]}}, "notes_on_the_results": {"notes": ["With a gap as narrow as this crystal's, r²SCAN can put the wrong valley lowest, as it does in Ge.", "Through its 5 H, Y1 shares faces with 2 Y, an edge with 1 Y, and corners with 5 Y (Y–H–Y 117 to 129°). Through its 6 H, Y2 shares faces with 2 Y, edges with 4 Y, and corners with 3 Y (Y–H–Y 117 to 120°). That count leaves out Sb.", "No moments survive from a start with parallel spins.", "The band gap is indirect, from a point near k = (0, 0.1, 0) to a point near k = (1, 0.27, 0). The least direct gap lies at a point near k = (0, 0.07, 0). Here k is in the reciprocal axes of the conventional cell.", "In r²SCAN, a gap as narrow as this crystal's is often half the real one, or less."]}, "run_times": {"relaxation_and_ground_state": ["The learned potential PET-MAD, first guess at the structure, which DFT may not use (12 atoms): 14 s on 4 vCPUs (Intel Xeon).", "r²SCAN single point, 3 runs (12 atoms): from 9 s (240 k-points) to 15 s (64 k-points) on 4 vCPUs, summing to 38 s.", "r²SCAN single point (12 atoms, 288 k-points): 8 s on 16 vCPUs (Intel Xeon).", "r²SCAN relaxation (12 atoms, 108 k-points, 5 steps): 9 s on 16 vCPUs (Intel Xeon).", "r²SCAN single point with band energies (12 atoms, 135 k-points, bands at 206 k-points): 5 s on 16 vCPUs (AMD EPYC).", "r²SCAN single point with band energies, 2 runs (12 atoms, 135 k-points): 21 s (bands at 19 k-points) and 24 s (bands at 30 k-points) on 4 vCPUs (Intel Xeon).", "r²SCAN+SOC single point with band energies (12 atoms, 64 k-points, bands at 12 k-points): 5 s on 16 vCPUs (AMD EPYC).", "Together these used 14 vCPU-minutes."]}}